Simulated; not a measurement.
{"material": "ErAu₂ on Si(001)", "family": "metallic compounds on silicon and germanium", "design": {"semiconductor": "Si", "face": "(001)", "contact": "ErAu2"}, "name": "ErAu₂ on Si(001)", "semiconductor": "Si", "semiconductor_face": "(001)", "contact": "ErAu2", "contact_structure": "relaxed from COD 1510393", "contact_space_group": "I4/mmm", "spin": "none, so any magnetic order is left out", "terminating_element": null, "segregated_element": null, "method": "Periodic cells of alternating semiconductor and contact, each with two interfaces and its own orientation of the contact, which takes the strain. The learned potential PET-MAD chose each cell's endings and arrangement. Our DFT code then relaxed all but the semiconductor's middle in r²SCAN (PAW, 480 eV). A barrier joins r²SCAN's Fermi level to the bulk's HSE06 band edges through the electrostatic potential in that middle, with spin–orbit coupling in the valence edge. It and the interface energy are means of the cell's two interfaces. The interface energy is against the bulk semiconductor and the strained contact, whose strain energy is the learned potential's, at the chemical potentials given, which are in the middle of any range that is left free, and against the pure element for any added atoms. That with no reservoir has each cell at the potentials that favour it least, of those that the two crystals allow. A relaxation has settled once its forces are under 0.12 eV/Å and the next step promises under 0.03 eV, or once they are under 0.35 eV/Å and two steps have gained under 0.03 eV.", "check_against_measurements": {"summary": "This method failed its comparison with measurements on such contacts. Against published barriers of 12 compound contacts on Si and Ge, half of them sputtered nitrides and most with one reading, it was 0.30 eV off (root mean square). The difference between two contacts was 0.36 eV off, which is worse than the 0.26 eV of predicting none, and had the right sign in only 7 of 18 pairs that differ by 0.2 eV or more. Three of the nitrides, including the worst miss, had an amorphous layer at the interface, which the calculation lacks, but it fails without them too. SiGe and interface energies are unchecked. So these values are this method's, and aren't known to be a real contact's.", "properties": {}}, "known_limit": "Where our DFT code holds a lanthanide's 4f shell in the core, it uses pslibrary's PAW files with an added f projector. That projector was set by agreement with VASP, so a repeat in VASP isn't wholly independent.", "notes": ["with one cell, the barrier is that of the arrangement found, and another search could give a different one", "the 4f electrons of Er are held in the core, as for a trivalent atom", "every interface is clean and at 0 K; the search lets the outer 3 to 4 Å of each crystal mix, which for a reactive metal can take up most or all of the contact, as that may be only 11 Å thick", "the search is short and can miss the lowest arrangement, and the barriers have no image lowering or band bending", "the k-mesh is shifted to leave out the zone's centre, so states at a band's very edge aren't sampled; a negative barrier means that the Fermi level lies in the band, and its size is rough", "VASP supplied the band edges' small steps from the k-mesh to the true extrema, and the spin–orbit shift", "the learned potential was given Y in place of Er"], "caution": "Some of these results are doubtful; see the notes after them.", "electron_barrier_eV": -0.01, "hole_barrier_eV": 1.13, "hse06_band_gap_eV": 1.12, "interface_energy_J_per_m2": 0.64, "interface_energy_with_no_reservoir_J_per_m2": 1.43, "values_are": "means over the cells", "cells_without_a_result": 0, "barrier_standard_error_eV": 0.14, "barrier_standard_error_is": "from the 0.14 eV by which such a contact's cells usually scatter", "chemical_potentials_against_the_elements_eV": {"Si": 0.0, "Er": -1.45, "Au": -0.73}, "cells": [{"contact_face": "(001)", "contact_strains_percent": [4.4, 4.4], "area_angstrom2": 59.2, "formula": "Au24Er16Si64", "electron_barrier_eV": -0.01, "hole_barrier_eV": 1.13, "interface_energy_J_per_m2": 0.64, "k_mesh": [4, 4, 1], "largest_force_eV_per_angstrom": 0.068, "relaxation_settled": true, "thickest_mixed_layer_angstrom": 0.0, "contact_atoms": 40, "contact_atoms_over_3.6_angstrom_from_the_semiconductors": 24, "structure_from_the_learned_potential": {"lattice_angstrom": [[7.693, 0.0, 0.0], [0.0, 7.693, 0.0], [1.927, -3.862, 36.126]], "species": ["Au", "Au", "Au", "Au", "Au", "Au", "Au", "Au", "Er", "Er", "Er", "Er", "Si", "Si", "Si", "Si", "Si", "Si", "Si", "Si", "Si", "Si", "Si", "Si", "Si", "Si", "Si", "Si", "Si", "Si", "Si", "Si", "Si", "Si", "Si", "Si", "Si", "Si", "Si", "Si", "Si", "Si", "Si", "Si", "Si", "Si", "Si", "Si", "Si", "Si", "Si", "Si", "Si", "Si", "Si", "Si", "Si", "Si", "Si", "Si", "Si", "Si", "Si", "Si", "Si", "Si", "Si", "Si", "Si", "Si", "Si", "Si", "Si", "Si", "Si", "Si", "Er", "Er", "Er", "Er", "Au", "Au", "Au", "Au", "Au", "Au", "Au", "Au", "Er", "Er", "Er", "Er", "Au", "Au", "Au", "Au", "Au", "Au", "Au", "Au", "Er", "Er", "Er", "Er"], "cartesian_positions_angstrom": [[1.917, 3.852, -14.364], [5.769, 7.7, -14.364], [5.765, 3.853, -14.364], [1.923, 7.7, -14.363], [3.85, 5.779, -12.9], [3.848, 1.933, -12.901], [0.004, 5.776, -12.901], [7.694, 1.926, -12.9], [1.925, 3.853, -11.414], [5.772, 7.7, -11.413], [5.772, 3.853, -11.413], [1.926, 7.7, -11.412], [3.851, 1.928, -10.243], [7.698, 5.774, -10.244], [3.852, 5.773, -10.243], [7.698, 1.928, -10.244], [5.776, 5.769, -8.831], [1.928, 1.923, -8.83], [1.927, 5.771, -8.831], [5.777, 1.924, -8.829], [5.768, 7.692, -7.471], [5.765, 3.85, -7.469], [1.924, 3.849, -7.471], [1.925, 7.694, -7.474], [3.847, 3.845, -6.12], [3.846, -0.0, -6.121], [0.0, 3.845, -6.127], [0.002, 0.0, -6.126], [3.846, 5.77, -4.76], [3.846, 1.923, -4.76], [0.0, 5.77, -4.76], [0.0, 1.923, -4.76], [5.77, 1.923, -3.4], [5.77, 5.77, -3.4], [1.923, 1.923, -3.4], [1.923, 5.77, -3.4], [5.77, 3.846, -2.04], [5.77, 7.693, -2.04], [1.923, 3.846, -2.04], [1.923, 7.693, -2.04], [0.0, 0.0, -0.68], [0.0, 3.846, -0.68], [3.846, 0.0, -0.68], [3.846, 3.846, -0.68], [0.0, 1.923, 0.68], [0.0, 5.77, 0.68], [3.846, 1.923, 0.68], [3.846, 5.77, 0.68], [1.923, 5.77, 2.04], [1.923, 1.923, 2.04], [5.77, 5.77, 2.04], [5.77, 1.923, 2.04], [1.923, 7.693, 3.4], [1.923, 3.846, 3.4], [5.77, 7.693, 3.4], [5.77, 3.846, 3.4], [3.846, 3.846, 4.76], [3.846, 0.0, 4.76], [0.0, 3.846, 4.76], [0.0, 0.0, 4.76], [3.84, 5.77, 6.132], [3.833, 1.919, 6.132], [7.695, 5.766, 6.119], [7.7, 1.923, 6.117], [1.914, 5.745, 7.476], [5.783, 1.925, 7.472], [1.909, 1.907, 7.488], [5.772, 5.76, 7.472], [5.773, -0.005, 8.834], [1.921, 3.827, 8.841], [5.767, 3.843, 8.84], [1.91, 7.665, 8.84], [-0.004, 3.836, 10.252], [3.844, 3.832, 10.254], [3.845, -0.006, 10.256], [7.688, -0.01, 10.253], [1.92, 5.763, 11.417], [5.767, 5.764, 11.417], [1.917, 1.916, 11.424], [5.766, 1.917, 11.424], [3.844, 3.845, 12.904], [-0.002, 3.843, 12.904], [-0.004, -0.004, 12.904], [3.845, -0.007, 12.905], [1.915, 5.765, 14.367], [5.763, 5.765, 14.366], [1.922, 1.916, 14.37], [5.765, 1.921, 14.371], [-0.005, -0.008, 15.837], [-0.005, 3.84, 15.836], [3.842, -0.008, 15.837], [3.842, 3.84, 15.837], [1.92, 5.763, 17.302], [1.92, 1.918, 17.304], [5.767, 5.764, 17.302], [5.767, 1.918, 17.305], [-0.001, -0.008, 18.826], [-0.001, 3.839, 18.826], [3.846, -0.008, 18.826], [3.846, 3.839, 18.827], [5.77, 1.914, 20.293], [5.77, 5.761, 20.292], [1.923, 1.915, 20.292], [1.923, 5.761, 20.292]]}, "structure_relaxed_in_r2scan": {"lattice_angstrom": [[7.693, 0.0, 0.0], [0.0, 7.693, 0.0], [1.923, -3.859, 35.916]], "species": ["Au", "Au", "Au", "Au", "Au", "Au", "Au", "Au", "Er", "Er", "Er", "Er", "Si", "Si", "Si", "Si", "Si", "Si", "Si", "Si", "Si", "Si", "Si", "Si", "Si", "Si", "Si", "Si", "Si", "Si", "Si", "Si", "Si", "Si", "Si", "Si", "Si", "Si", "Si", "Si", "Si", "Si", "Si", "Si", "Si", "Si", "Si", "Si", "Si", "Si", "Si", "Si", "Si", "Si", "Si", "Si", "Si", "Si", "Si", "Si", "Si", "Si", "Si", "Si", "Si", "Si", "Si", "Si", "Si", "Si", "Si", "Si", "Si", "Si", "Si", "Si", "Er", "Er", "Er", "Er", "Au", "Au", "Au", "Au", "Au", "Au", "Au", "Au", "Er", "Er", "Er", "Er", "Au", "Au", "Au", "Au", "Au", "Au", "Au", "Au", "Er", "Er", "Er", "Er"], "cartesian_positions_angstrom": [[1.92, 3.85, -14.312], [5.769, 7.698, -14.312], [5.768, 3.851, -14.317], [1.924, 7.698, -14.317], [3.849, 5.775, -12.862], [3.848, 1.929, -12.862], [0.002, 5.773, -12.862], [7.693, 1.926, -12.862], [1.925, 3.849, -11.412], [5.771, 7.696, -11.411], [5.771, 3.849, -11.415], [1.925, 7.696, -11.415], [3.849, 1.924, -10.28], [7.694, 5.773, -10.28], [3.849, 5.772, -10.281], [7.694, 1.924, -10.28], [5.771, 5.771, -8.868], [1.925, 1.924, -8.869], [1.925, 5.772, -8.87], [5.772, 1.925, -8.868], [5.77, 7.694, -7.496], [5.77, 3.848, -7.496], [1.924, 3.848, -7.497], [1.924, 7.694, -7.496], [3.846, 3.847, -6.131], [3.847, 0.0, -6.131], [0.001, 3.847, -6.131], [0.001, 0.0, -6.131], [3.846, 5.77, -4.76], [3.846, 1.923, -4.76], [0.0, 5.77, -4.76], [0.0, 1.923, -4.76], [5.77, 1.923, -3.4], [5.77, 5.77, -3.4], [1.923, 1.923, -3.4], [1.923, 5.77, -3.4], [5.77, 3.846, -2.04], [5.77, 7.693, -2.04], [1.923, 3.846, -2.04], [1.923, 7.693, -2.04], [0.0, 0.0, -0.68], [0.0, 3.846, -0.68], [3.846, 0.0, -0.68], [3.846, 3.846, -0.68], [0.0, 1.923, 0.68], [0.0, 5.77, 0.68], [3.846, 1.923, 0.68], [3.846, 5.77, 0.68], [1.923, 5.77, 2.04], [1.923, 1.923, 2.04], [5.77, 5.77, 2.04], [5.77, 1.923, 2.04], [1.923, 7.693, 3.4], [1.923, 3.846, 3.4], [5.77, 7.693, 3.4], [5.77, 3.846, 3.4], [3.846, 3.846, 4.76], [3.846, 0.0, 4.76], [0.0, 3.846, 4.76], [0.0, 0.0, 4.76], [3.846, 5.769, 6.138], [3.846, 1.923, 6.137], [7.691, 5.769, 6.137], [7.692, 1.923, 6.136], [1.921, 5.764, 7.508], [5.77, 1.921, 7.507], [1.921, 1.918, 7.507], [5.77, 5.767, 7.509], [5.768, -0.001, 8.887], [1.921, 3.84, 8.888], [5.768, 3.842, 8.887], [1.921, 7.688, 8.887], [-0.002, 3.839, 10.305], [3.844, 3.838, 10.304], [3.844, -0.003, 10.304], [7.691, -0.004, 10.305], [1.921, 5.764, 11.447], [5.767, 5.764, 11.449], [1.92, 1.917, 11.453], [5.768, 1.917, 11.451], [3.843, 3.843, 12.9], [-0.001, 3.843, 12.9], [-0.002, -0.006, 12.9], [3.844, -0.007, 12.9], [1.918, 5.764, 14.356], [5.765, 5.764, 14.356], [1.921, 1.917, 14.362], [5.766, 1.918, 14.358], [-0.002, -0.006, 15.829], [-0.002, 3.839, 15.829], [3.843, -0.006, 15.828], [3.843, 3.839, 15.829], [1.92, 5.762, 17.231], [1.919, 1.918, 17.233], [5.768, 5.762, 17.232], [5.768, 1.918, 17.232], [0.001, -0.006, 18.738], [0.0, 3.837, 18.739], [3.844, -0.006, 18.737], [3.844, 3.838, 18.738], [5.77, 1.916, 20.138], [5.77, 5.761, 20.138], [1.922, 1.917, 20.139], [1.921, 5.761, 20.138]]}}], "notes_on_the_results": {"notes": ["at electron barriers under 0.11 eV the Fermi level is inside r²SCAN's own conduction band, whose electrons may hold the barrier up", "the search could add or remove atoms at the chemical potentials given, as if from a reservoir, and the interface energy includes what that gained; had the two crystals been their only source, with pure elements left over, the same cells would give 1.43 J/m², or less if those elements reacted in turn"]}, "run_times": ["structure search with the learned potential PET-MAD, 7 runs (96 to 161 atoms): 317 to 950 s each on 16 vCPUs (AMD EPYC, Intel Xeon).", "r²SCAN relaxation in our DFT code (104 atoms): 73 s on 16 vCPUs (Intel Xeon).", "r²SCAN single point in our DFT code (104 atoms): 246 s on 16 vCPUs (AMD EPYC)."]}